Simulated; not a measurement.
{"material": "amorphous Ca₀.₉Hf₀.₁O₁.₁ on 4H-SiC", "family": "amorphous insulators on GaN and silicon carbide", "design": {"channel": "4H-SiC", "host": "Ca", "guest": "Hf", "share": 0.1, "nitrogen": 0}, "what": "one cell of amorphous Ca₀.₉Hf₀.₁O₁.₁", "formula": "Ca47Hf5O57", "method": "Quenched from the melt with the learned potential PET-MAD, which also gave the vibrations, and relaxed with its cell in r²SCAN (our DFT code). The gap with vibrations is from one snapshot, so its difference from the gap at rest is noisy. A gap is at Γ. It passes over one filled level for every 20 anions, and up to as many empty ones that are spread over fewer than ten atoms. Our DFT code is version 0.2.0, and VASP is version 6.6.1, in our patched build r10. PET-MAD gives forces in two ways, as the gradient of its energy and by a quicker direct prediction, which needn't agree with it. This cell was quenched with the gradient, and the glasses in the method's own check against measurements with the direct forces. The optical permittivity is from r²SCAN in VASP.", "check_against_measurements": {"summary": "Barriers for holes were compared with 18 photoemission values from three groups, mostly of simple oxides on GaN. A change of insulator within one group's values was 0.63 eV off, against 1.03 eV for predicting no change, but among the metal oxides alone it was hardly better than predicting no change. Barriers for electrons failed the same check (1.6 eV off, no better than no change), and oxynitrides, the interface's own dipole and the other properties are unchecked.", "properties": {"barrier for holes": {"bar": "missed, with an error in a change of 0.63 eV, where 0.5 was allowed and predicting no change gives 1.03", "least_change_taken_as_resolved": "0.65 eV"}}, "failed": {"barrier for electrons": "an error in a change of 1.63 eV, against a bar of 0.50 and 1.60 for predicting no change"}}, "known_limit": "Against 12 measured cases on GaN and SiC, ten of this method's conduction edges were within about 0.8 eV, as often high as low. MgO's was about 3 eV too low, and that of an oxide of Al and Ti 1.5 eV too high. So a change in the barrier for electrons between insulators was no better than predicting none.", "caveats": ["By our own rule, a cell is partly crystallised if its cations' strongest Bragg peak is over half a perfect crystal's. Glassy ones have 0.15 to 0.4 of it, and some lie between.", "The hybrid's gaps of these glasses can miss those of real films by about 2 eV either way. Silica's is 9.9 eV against a measured 8.9 (Afanas'ev and Stesmans, 2000), and MgO's barriers on GaN are 2.3 eV for holes and 0.1 for electrons, against a measured 1.2 and 2.8 (Supardan and colleagues, 2019)."], "quench_ps": 14.4, "partly_crystallised": false, "density_g_cm3": 3.591, "optical_permittivity_zz": 3.357, "gap_ev": {"r2scan": 3.458, "hse06": 4.433, "dielectric_dependent_pbe0": 5.583, "dielectric_dependent_pbe0_with_vibrations": 5.414}, "cations": {"Ca": {"anions_around": 5.298, "median_bond_angstrom": 2.347}, "Hf": {"anions_around": 5.6, "median_bond_angstrom": 2.071}}, "largest_force_left_ev_angstrom": 0.028, "structure_from_learned_potential": {"lattice_angstrom": [[11.963, 0.0, 0.0], [0.0, 11.963, 0.0], [0.0, 0.0, 11.963]], "sites_fractional": [["Ca", 0.0209, 0.1728, 0.4327], ["O", 0.8423, 0.2189, 0.0179], ["O", 0.5437, 0.779, 0.6243], ["Ca", 0.1153, 0.6678, 0.2796], ["Ca", 0.8639, 0.9037, 0.2548], ["Ca", 0.4266, 0.2268, 0.0094], ["O", 0.7107, 0.5314, 0.576], ["Ca", 0.3191, 0.4763, 0.3791], ["Ca", 0.5409, 0.9186, 0.2031], ["O", 0.0102, 0.5805, 0.5655], ["Ca", 0.6893, 0.105, 0.3608], ["O", 0.7248, 0.6451, 0.3247], ["Ca", 0.944, 0.3541, 0.9315], ["Ca", 0.5585, 0.8991, 0.9234], ["Ca", 0.2217, 0.5539, 0.6003], ["Ca", 0.0321, 0.4333, 0.4354], ["Ca", 0.3031, 0.9997, 0.9625], ["Ca", 0.8477, 0.6324, 0.4833], ["Ca", 0.3648, 0.5415, 0.8445], ["O", 0.5572, 0.5296, 0.8082], ["Hf", 0.3282, 0.0494, 0.7066], ["O", 0.8889, 0.7415, 0.1328], ["O", 0.4958, 0.1176, 0.3544], ["Ca", 0.0325, 0.1198, 0.9981], ["O", 0.0114, 0.2873, 0.2878], ["O", 0.8365, 0.01, 0.6777], ["Ca", 0.8236, 0.1329, 0.817], ["O", 0.4508, 0.9397, 0.7638], ["O", 0.2099, 0.5029, 0.2023], ["O", 0.9827, 0.0079, 0.1489], ["O", 0.5993, 0.2849, 0.9853], ["O", 0.2018, 0.3767, 0.4964], ["Hf", 0.3498, 0.4594, 0.1214], ["O", 0.4817, 0.0429, 0.0512], ["Ca", 0.6531, 0.7708, 0.4637], ["O", 0.5336, 0.787, 0.0776], ["Ca", 0.5509, 0.1679, 0.7743], ["O", 0.9588, 0.559, 0.302], ["O", 0.0905, 0.3112, 0.0393], ["Ca", 0.1844, 0.9853, 0.4776], ["O", 0.7153, 0.0082, 0.2014], ["Ca", 0.6726, 0.3993, 0.8576], ["O", 0.7042, 0.7564, 0.8706], ["Ca", 0.4905, 0.9866, 0.4873], ["Ca", 0.3459, 0.7674, 0.068], ["Ca", 0.7227, 0.3701, 0.1048], ["O", 0.516, 0.7963, 0.35], ["Ca", 0.368, 0.0899, 0.2241], ["O", 0.0282, 0.2196, 0.8147], ["Ca", 0.8152, 0.3849, 0.6377], ["O", 0.3988, 0.5937, 0.0382], ["O", 0.144, 0.8395, 0.3548], ["Ca", 0.1607, 0.9552, 0.2026], ["O", 0.2196, 0.1053, 0.0804], ["O", 0.9602, 0.3054, 0.5505], ["Ca", 0.3325, 0.7919, 0.3816], ["O", 0.4531, 0.3753, 0.4678], ["Hf", 0.8596, 0.9382, 0.5242], ["O", 0.3643, 0.7454, 0.8538], ["O", 0.4513, 0.1247, 0.6129], ["O", 0.6786, 0.9617, 0.4968], ["O", 0.8524, 0.4834, 0.8172], ["Ca", 0.048, 0.0426, 0.7277], ["O", 0.7061, 0.2628, 0.2499], ["O", 0.9557, 0.985, 0.8862], ["O", 0.6896, 0.5714, 0.0973], ["Ca", 0.6707, 0.1134, 0.0447], ["O", 0.8858, 0.4858, 0.0798], ["Ca", 0.9903, 0.8593, 0.0193], ["Ca", 0.0133, 0.5717, 0.7517], ["Ca", 0.1125, 0.3026, 0.6549], ["Ca", 0.167, 0.7919, 0.8436], ["O", 0.2024, 0.13, 0.6127], ["O", 0.2054, 0.7326, 0.67], ["Ca", 0.6478, 0.9317, 0.685], ["Ca", 0.1786, 0.2411, 0.2003], ["O", 0.3936, 0.6039, 0.6517], ["Ca", 0.5712, 0.6435, 0.9667], ["O", 0.8852, 0.8068, 0.4193], ["Ca", 0.8771, 0.1676, 0.2061], ["O", 0.3682, 0.2917, 0.1857], ["O", 0.877, 0.0557, 0.3956], ["O", 0.2085, 0.9687, 0.798], ["Ca", 0.5267, 0.3163, 0.3057], ["Ca", 0.0344, 0.431, 0.1687], ["O", 0.2099, 0.1154, 0.3457], ["Ca", 0.839, 0.6292, 0.949], ["O", 0.6644, 0.0388, 0.8571], ["O", 0.3443, 0.8993, 0.2188], ["Ca", 0.671, 0.6596, 0.7107], ["O", 0.3542, 0.1571, 0.837], ["O", 0.7906, 0.7898, 0.6223], ["Hf", 0.8284, 0.6074, 0.2017], ["O", 0.7016, 0.2716, 0.733], ["Ca", 0.0816, 0.7603, 0.5235], ["O", 0.9826, 0.7224, 0.8658], ["Hf", 0.3823, 0.7734, 0.6858], ["O", 0.1771, 0.8444, 0.0327], ["Ca", 0.3367, 0.2283, 0.4903], ["Ca", 0.8582, 0.8516, 0.7922], ["Ca", 0.5606, 0.6497, 0.2265], ["O", 0.3335, 0.9045, 0.5632], ["O", 0.461, 0.4925, 0.2442], ["O", 0.3419, 0.3894, 0.9674], ["Ca", 0.5295, 0.4794, 0.6001], ["O", 0.2295, 0.6332, 0.4208], ["O", 0.0265, 0.941, 0.5667], ["O", 0.1687, 0.4543, 0.7671], ["Ca", 0.2023, 0.3015, 0.8893]]}, "structure_after_r2scan": {"lattice_angstrom": [[12.009, -0.024, 0.029], [-0.024, 11.89, -0.103], [0.029, -0.103, 11.945]], "sites_fractional": [["Ca", 0.0211, 0.1731, 0.4307], ["O", 0.8426, 0.2191, 0.0181], ["O", 0.5421, 0.78, 0.624], ["Ca", 0.1171, 0.6672, 0.2788], ["Ca", 0.8621, 0.9043, 0.2532], ["Ca", 0.4264, 0.2267, 0.0097], ["O", 0.7102, 0.5313, 0.5749], ["Ca", 0.3202, 0.4749, 0.3816], ["Ca", 0.5413, 0.9204, 0.2042], ["O", 0.0094, 0.5823, 0.5653], ["Ca", 0.6884, 0.1066, 0.3621], ["O", 0.7227, 0.6423, 0.3227], ["Ca", 0.9452, 0.354, 0.9309], ["Ca", 0.5598, 0.9, 0.9239], ["Ca", 0.2212, 0.5534, 0.6022], ["Ca", 0.0348, 0.4347, 0.4352], ["Ca", 0.3042, 0.9979, 0.9607], ["Ca", 0.8473, 0.6321, 0.4813], ["Ca", 0.3644, 0.5414, 0.8462], ["O", 0.5563, 0.5282, 0.806], ["Hf", 0.3296, 0.0493, 0.7076], ["O", 0.8873, 0.7417, 0.1311], ["O", 0.4956, 0.1156, 0.354], ["Ca", 0.0333, 0.1198, 0.9981], ["O", 0.011, 0.2873, 0.2873], ["O", 0.8357, 0.0105, 0.6779], ["Ca", 0.8236, 0.1335, 0.8186], ["O", 0.4461, 0.9366, 0.7687], ["O", 0.21, 0.4987, 0.2058], ["O", 0.9834, 0.0089, 0.1492], ["O", 0.5994, 0.284, 0.9814], ["O", 0.2026, 0.376, 0.4973], ["Hf", 0.3505, 0.4591, 0.1241], ["O", 0.4822, 0.0434, 0.0525], ["Ca", 0.6523, 0.7691, 0.4625], ["O", 0.5349, 0.7887, 0.0764], ["Ca", 0.5528, 0.1716, 0.7786], ["O", 0.958, 0.5609, 0.3021], ["O", 0.0907, 0.3106, 0.0388], ["Ca", 0.1851, 0.9863, 0.4774], ["O", 0.716, 0.0096, 0.2008], ["Ca", 0.6743, 0.4022, 0.8577], ["O", 0.7048, 0.7558, 0.8706], ["Ca", 0.4912, 0.9829, 0.4847], ["Ca", 0.3468, 0.7688, 0.0661], ["Ca", 0.724, 0.3685, 0.103], ["O", 0.5159, 0.7981, 0.35], ["Ca", 0.3676, 0.0898, 0.2231], ["O", 0.0289, 0.219, 0.8142], ["Ca", 0.8146, 0.385, 0.6361], ["O", 0.4017, 0.5943, 0.0438], ["O", 0.1451, 0.8393, 0.3547], ["Ca", 0.1607, 0.9551, 0.2026], ["O", 0.221, 0.105, 0.0806], ["O", 0.962, 0.3083, 0.55], ["Ca", 0.3325, 0.7907, 0.3806], ["O", 0.4526, 0.3734, 0.4696], ["Hf", 0.8584, 0.9394, 0.5224], ["O", 0.3613, 0.7434, 0.8563], ["O", 0.455, 0.1215, 0.6158], ["O", 0.6785, 0.9621, 0.4949], ["O", 0.8534, 0.4825, 0.8169], ["Ca", 0.0489, 0.0421, 0.7278], ["O", 0.7038, 0.2617, 0.2473], ["O", 0.9565, 0.9843, 0.8857], ["O", 0.6905, 0.5706, 0.0932], ["Ca", 0.67, 0.1148, 0.0462], ["O", 0.8866, 0.4854, 0.0794], ["Ca", 0.9897, 0.8592, 0.0193], ["Ca", 0.0122, 0.5713, 0.7514], ["Ca", 0.1127, 0.3019, 0.6546], ["Ca", 0.1653, 0.7927, 0.8446], ["O", 0.2059, 0.1306, 0.6142], ["O", 0.2048, 0.7331, 0.6711], ["Ca", 0.6474, 0.935, 0.6829], ["Ca", 0.1794, 0.2421, 0.2011], ["O", 0.3923, 0.6028, 0.6526], ["Ca", 0.5721, 0.6435, 0.9659], ["O", 0.8814, 0.8073, 0.4157], ["Ca", 0.8759, 0.1666, 0.2062], ["O", 0.3693, 0.2915, 0.1872], ["O", 0.875, 0.0579, 0.3954], ["O", 0.2077, 0.9698, 0.7983], ["Ca", 0.5271, 0.3166, 0.3062], ["Ca", 0.0332, 0.43, 0.1691], ["O", 0.2099, 0.1161, 0.3452], ["Ca", 0.8381, 0.6307, 0.9498], ["O", 0.6644, 0.0397, 0.8577], ["O", 0.3442, 0.8987, 0.2188], ["Ca", 0.6693, 0.6621, 0.7085], ["O", 0.3549, 0.1588, 0.8386], ["O", 0.7882, 0.7905, 0.6202], ["Hf", 0.8289, 0.607, 0.2007], ["O", 0.7039, 0.2715, 0.7334], ["Ca", 0.0841, 0.7598, 0.5242], ["O", 0.9814, 0.7232, 0.8653], ["Hf", 0.3808, 0.7737, 0.6872], ["O", 0.1764, 0.8444, 0.0331], ["Ca", 0.3386, 0.2256, 0.4909], ["Ca", 0.8572, 0.8517, 0.7912], ["Ca", 0.5605, 0.6492, 0.2232], ["O", 0.3332, 0.9032, 0.5625], ["O", 0.4612, 0.4925, 0.2474], ["O", 0.3416, 0.3894, 0.9688], ["Ca", 0.5291, 0.4785, 0.6022], ["O", 0.2277, 0.6319, 0.4225], ["O", 0.0253, 0.9427, 0.5635], ["O", 0.1684, 0.4548, 0.7682], ["Ca", 0.2029, 0.3005, 0.8891]]}, "run_times": ["r²SCAN and HSE06 on the channel's crystal in our DFT code (8 atoms): 8 s on 16 vCPUs (Intel Xeon).", "melt and quench of the insulator on the channel with PET-MAD, 10 runs (283 atoms): 723 to 1,580 s each on 16 vCPUs (AMD EPYC, Intel Xeon).", "r²SCAN relaxation of the stack in our DFT code, 10 runs (379 atoms): 249 to 815 s each on 16 vCPUs (AMD EPYC, Intel Xeon).", "melt, quench and vibrations of the glass with PET-MAD, on its energy's gradient, 6 runs (109 atoms): 3,673 to 3,803 s each on 4 vCPUs (AMD EPYC).", "r²SCAN relaxation of the glass in our DFT code, 6 runs (109 atoms): 80 to 2,000 s each on 16 vCPUs (AMD EPYC, Intel Xeon).", "levels of the glass in our DFT code, once with HSE06 and twice with dielectric-dependent PBE0, 6 runs (109 atoms): 350 to 1,003 s each on 16 vCPUs (AMD EPYC, Intel Xeon)."]}